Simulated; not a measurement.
{"formula": "Cs6Po2O", "space_group": "P-3m1", "property": "electric field gradients and quadrupole couplings", "method": {"name": "r²SCAN+rVV10", "program": "dft", "known_error": "In our tests on 74 crystals, 83 quadrupole couplings of various elements lay typically 10% from the measured ones, and within 25% four times in five, though small ones can be far off."}, "notes": ["The gradients are for atoms at rest. Vzz is the tensor's principal value of largest size. A coupling is the size of eQVzz/h, for the isotope's tabulated quadrupole moment Q (Stone, IAEA, INDC(NDS)-0833, 2021).", "Spin–orbit coupling is left out, which can move the gradients at and beside Po. In our tests it moved some heavy elements' by next to nothing, and Bi's in Bi₂Se₃ by over half.", "We haven't compared a gradient at Po with measurement, so the known error doesn't cover it.", "The remaining notes are on the crystal's structure and ground state.", "Nearly all the compounds of Po from which the hull is built are copies of like elements' compounds, so a missing competing phase is likelier than usual.", "Without spin–orbit coupling, the gap in r²SCAN+rVV10 of a compound of Pb, Bi or Po can be far wider than the real one, as it is in PbTe and Bi₂Te₃.", "With spin–orbit coupling a gap in r²SCAN+rVV10 is usually too narrow, so it needn't be nearer the real one than the gap without."], "caution": "Some of these results are doubtful; see the notes after them.", "values": {"sites": {"Cs": {"Vzz_1e21_V_per_m2": -11.9, "asymmetry": 0.91, "isotope": "133Cs", "quadrupole_coupling_size_MHz": 0.984, "highest_NQR_line_MHz": 0.192}, "Po": {"Vzz_1e21_V_per_m2": -2.06, "asymmetry": 0.0}, "O": {"Vzz_1e21_V_per_m2": 1.59, "asymmetry": 0.0, "Vzz_axis": "along c", "isotope": "17O", "quadrupole_coupling_size_MHz": 0.983, "highest_NQR_line_MHz": 0.295}}}, "structure": {"cell": {"a": 8.211, "c": 6.621}, "sites": [["Cs", "6i", 0.1696, 0.8304, 0.2301], ["Po", "2d", "1/3", "2/3", 0.7479], ["O", "1a", 0, 0, 0]], "relaxed_in": "r²SCAN+rVV10", "starting_structure": "a guess, made by putting other elements into another crystal's structure, with its cell estimated from like compounds, by learned potentials and a fit to DFT's volumes"}, "ground_state": {"method": "r²SCAN+rVV10", "program": "dft", "energy_above_hull_meV_per_atom": 0, "magnetic_order": "none"}, "notes_on_the_results": {"notes": ["By Löwdin's projections, O's p orbital along the axis of Vzz holds 1.62 electrons, and the two across it 1.65 each on average. These counts move charge from anions to cations, so they compare only between sites with like neighbours, and to about 0.03 electron. In our tests an imbalance of under 0.2 electron followed the gradient poorly.", "Where the asymmetry is near 1, Vzz's sign and axis say little."]}, "run_times": {"this_property": ["r²SCAN+rVV10 single point with electric field gradients (9 atoms, 150 k-points): 36 s on 4 vCPUs (Intel Xeon).", "r²SCAN+rVV10 single point (9 atoms, 150 k-points): 45 s on 4 vCPUs (Intel Xeon).", "Together these used 5.4 vCPU-minutes."]}}